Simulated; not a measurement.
{"subject": "Diffusion of one Sb adatom at an A step (with a square microfacet) of Ni(111)", "series": ["Adatoms at an A step (with a square microfacet) of Ni(111), in which the adatom changes", "Sb adatoms at an A step (with a square microfacet) of metals' close-packed faces, in which the substrate's metal changes"], "substrate": "The cell has Ni₈₀ and one adatom, in 10.05 × 10.36 Å at 90°, and is 24.1 Å high. It was cut from the fcc crystal (a = 3.554 Å in RPBE), with close-packed rows along x, and its lowest 40 atoms are held. The slab is the vicinal (3 2 2) face, whose straight steps have no kinks and lie only four or five rows apart. In RPBE the slab's moments of over 0.3 μB are all parallel. The clean slab was relaxed in each semilocal method, also from one random shake, which found nothing lower by over 0.02 eV. No other reconstruction was tried, whatever the real face does.", "method": {"RPBE": "Plane-wave PAW in the DFT code, with a cutoff of 420 eV (the middle of a smooth one), 3 × 3 k-points centred on Γ, Gaussian smearing of 0.15 eV extrapolated to zero, and a dipole correction. Spin is collinear, with a free moment. Each site and saddle is converged to 0.03 eV/Å on DFT's own forces, and each saddle's DFT curvature along its path is negative or nearly zero, unless a doubt says otherwise. Forces had an SCF tolerance of 1e-6 eV an atom, which is looser than the default. Each energy had the default, and the program's search for lower electronic states. In a magnetic slab that search keeps the order of the slab's moments.", "r²SCAN+rVV10": "Converged in the same way at its own lattice constant (-2.5%), with a cutoff of 510 eV. Its points began at RPBE's, and it had no search of its own for other sites or paths.", "search": "The learned potential PET-OMat-S v1.0.0, corrected to this case's 32 RPBE points, proposed the structures. From 18 unlike places it found 6 sites and traced 5 paths between sites, and 3 exchanges with one surface atom, of which DFT followed the lowest if it came within about 0.6 eV of the hops. Every energy here is DFT's, but which sites a saddle joins, and the stability of each point in other directions, rest on that corrected potential.", "left_out": "The energies have no zero-point or thermal part, and no spin–orbit coupling. The cell is neutral, and the surface has no defects but those named."}, "known_errors": ["Against 5 measured barriers along steps, r²SCAN+rVV10's median error is 35% (0.27 eV), and against 10 measured Ehrlich–Schwoebel barriers it is 0.15 eV (120% of their mean size), with 0.68 eV the worst. PBEsol's are 39% and 136%, and RPBE's 30% and 98%. Always guessing the median measured value would err by 18% and 0.05 eV (44%), so both miss our marks. It was noticed afterwards that one measured descent probably counts from a trap at the step's brink. Counted so, r²SCAN+rVV10's median error falls to 0.10 eV (85%), which still misses. Real steps have kinks, at which descent can be easier. On flat faces, mostly of metals, r²SCAN+rVV10's barriers have a median error of 26% against 87 measurements, which misses our mark of 20%.", "Against 26 measured adsorption energies of metal atoms, nearly all on metals, r²SCAN+rVV10's median error is 26% (0.53 eV; always guessing the measured median gives 15%), and it binds too strongly in 21. That misses our mark of 10%.", "A harder search from other starts, begun on another potential, was made for 7 random cases of this sort (1 slower one had not ended, and may do worse). It changed none of 27 barriers by over 0.03 eV, and 1 more had a value in only one of the searches. Rearranged structures are only met by chance, and it met one over 0.1 eV below the usual search's lowest in none of those cases.", "In 4 random cases at steps, one more layer with a finer k-mesh and more vacuum changed barriers by a mean of 0.02 eV (4% of their mean size) and at most 0.05 eV, and adsorption energies by a mean of 0.01 eV (1% or less of their mean size) and at most 0.01 eV. It changed one case's Ehrlich–Schwoebel barriers by more, from +0.09 to -0.06 eV by a hop, and from -0.07 to -0.16 by exchange. Wider terraces weren't tried. "], "meanings": "An adsorption energy is from the clean slab and the free atom, and is negative where the atom binds. The terrace's hop runs along the step, between the first and second rows behind the edge's own. A barrier for descending counts from the lowest site at the brink, or from the terrace's if the brink has none. An Ehrlich–Schwoebel barrier is the descent's saddle less that of the terrace's hop. In an exchange the adatom takes the place of an atom of the edge, and pushes it out to the step's foot. Exchange on the terrace and along the foot isn't covered, though on some (100) faces it is the terrace's easier move.", "energies_eV": {"barrier for hopping on the terrace": {"RPBE": 0.086, "r²SCAN+rVV10": 0.14}, "barrier for hopping along the step's foot": {"RPBE": 0.361, "r²SCAN+rVV10": 0.377}, "barrier for descending by a hop": {"RPBE": 0.551, "r²SCAN+rVV10": 0.57}, "Ehrlich–Schwoebel barrier, by a hop": {"RPBE": 0.499}, "barrier for descending by exchange": {"RPBE": 0.336, "r²SCAN+rVV10": 0.371}, "Ehrlich–Schwoebel barrier, by exchange": {"RPBE": 0.284}, "energy at the step's foot, from the terrace": {"RPBE": -0.778}, "adsorption energy at the step's foot": {"RPBE": -4.228, "r²SCAN+rVV10": -4.961}}, "rates_per_second": {"about": "At 25, 100, 250 and 400 °C, for crossing one copy of that saddle from the site that its barrier counts from, by transition-state theory with no tunnelling or recrossing. Every method takes RPBE's prefactors, which treat the adatom alone, on a held slab, as a quantum harmonic oscillator. The prefactors haven't been checked against measurements, and an error of 0.1 eV in a barrier changes a rate 49-fold at 25 °C and 5.6-fold at 400 °C.", "hopping on the terrace": {"prefactor": "1.6e12, 1.6e12, 1.6e12, 1.6e12 (from vibrations of 2.1, 2.1 and 5.0 THz at the site, and 2.8 and 5.0 THz across the saddle)", "RPBE": "5.6e10, 1.1e11, 2.4e11, 3.6e11", "r²SCAN+rVV10": "6.9e9, 2.1e10, 7.2e10, 1.4e11"}, "hopping along the step's foot": {"prefactor": "2.6e12, 2.6e12, 2.6e12, 2.6e12 (from vibrations of 2.3, 3.2 and 4.1 THz at the site, and 2.7 and 4.4 THz across the saddle)", "RPBE": "2.0e6, 3.4e7, 8.5e8, 5.1e9", "r²SCAN+rVV10": "1.1e6, 2.1e7, 6.0e8, 3.9e9"}, "descending by a hop": {"prefactor": "1.5e12, 1.5e12, 1.5e12, 1.5e12 (from vibrations of 2.0, 2.1 and 4.9 THz at the site, and 2.8 and 5.0 THz across the saddle)", "RPBE": "7.1e2, 5.3e4, 7.2e6, 1.1e8", "r²SCAN+rVV10": "3.4e2, 2.9e4, 4.7e6, 7.9e7"}, "descending by exchange": {"prefactor": "1.6e12, 1.6e12, 1.6e12, 1.6e12 (assumed to be that for hopping on the terrace, so these rates may be tenfold off or more)", "RPBE": "3.4e6, 4.6e7, 9.3e8, 4.9e9", "r²SCAN+rVV10": "8.6e5, 1.6e7, 4.3e8, 2.7e9"}}, "sites_and_saddles_in_RPBE": {"terrace site": {"nearest_neighbours_A": "1 Ni at 2.48, 2 Ni at 2.49", "distance_beyond_the_edge's_row_A": -3.55, "height_over_the_edge's_row_A": 2.07, "most_displaced_atom_of_the_slab": "Ni, by 0.07 Å", "adatom's_Bader_charge_e": 0.24, "adatom's_Hirshfeld_moment_muB_along_the_top_layer's": -0.03, "change_in_the_work_function_eV": -0.15, "atoms_around_the_adatom_A": "Sb 0.00 0.00 0.00; Ni 1.30 0.31 -2.10; Ni -1.30 0.31 -2.09; Ni 0.00 -1.87 -1.65; Ni 0.00 2.42 -2.51; Ni 2.52 -1.82 -1.66; Ni -2.52 -1.83 -1.66"}, "saddle on the terrace": {"energy_over_the_terrace_site_eV": 0.086, "nearest_neighbours_A": "2 Ni at 2.44, 1 Ni at 2.79, 1 Ni at 2.89", "distance_beyond_the_edge's_row_A": -3.14, "height_over_the_edge's_row_A": 2.04, "most_displaced_atom_of_the_slab": "Ni, by 0.13 Å", "adatom's_Bader_charge_e": 0.22, "adatom's_Hirshfeld_moment_muB_along_the_top_layer's": -0.03, "change_in_the_work_function_eV": -0.14, "adatom's_rough_share_of_the_motion_along_the_path": 0.95, "atoms_around_the_adatom_A": "Sb 0.00 0.00 0.00; Ni 0.63 0.78 -2.22; Ni -0.74 -1.52 -1.76; Ni 1.80 -1.37 -1.63; Ni -1.89 0.69 -2.07; Ni 0.58 -3.53 -1.38; Ni 3.12 0.72 -2.17; Ni -0.67 2.84 -2.59; Ni -3.21 -1.43 -1.74; Ni 0.58 -1.13 -3.88"}, "site at the brink": {"energy_over_the_terrace_site_eV": 0.034, "nearest_neighbours_A": "1 Ni at 2.49, 2 Ni at 2.50", "distance_beyond_the_edge's_row_A": -1.26, "height_over_the_edge's_row_A": 2.05, "most_displaced_atom_of_the_slab": "Ni, by 0.10 Å", "adatom's_Bader_charge_e": 0.19, "adatom's_Hirshfeld_moment_muB_along_the_top_layer's": -0.03, "change_in_the_work_function_eV": -0.08, "atoms_around_the_adatom_A": "Sb 0.00 0.00 0.00; Ni 0.00 -1.74 -1.78; Ni 1.29 0.45 -2.10; Ni -1.29 0.45 -2.10; Ni 2.52 -1.64 -1.73; Ni -2.52 -1.64 -1.73; Ni 0.00 2.56 -2.52"}, "saddle of the descent by a hop": {"energy_over_the_terrace_site_eV": 0.585, "nearest_neighbours_A": "2 Ni at 2.40", "distance_beyond_the_edge's_row_A": 1.03, "height_over_the_edge's_row_A": 1.78, "most_displaced_atom_of_the_slab": "Ni, by 0.05 Å", "adatom's_Bader_charge_e": 0.2, "adatom's_Hirshfeld_moment_muB_along_the_top_layer's": 0.03, "change_in_the_work_function_eV": -0.06, "adatom's_rough_share_of_the_motion_along_the_path": 0.97, "atoms_around_the_adatom_A": "Sb 0.00 0.00 0.00; Ni 1.30 0.63 -1.92; Ni -1.30 0.63 -1.92; Ni 0.00 2.74 -2.28; Ni 1.26 -1.28 -3.50; Ni -1.26 -1.28 -3.50; Ni 0.00 0.85 -4.00"}, "saddle of the descent by exchange": {"energy_over_the_terrace_site_eV": 0.37, "nearest_neighbours_A": "1 Ni at 2.46, 1 Ni at 2.49, 1 Ni at 2.62, 1 Ni at 2.68", "distance_beyond_the_edge's_row_A": -0.56, "height_over_the_edge's_row_A": 1.61, "most_displaced_atom_of_the_slab": "Ni, by 1.21 Å, with its neighbours 1 Ni at 2.25, 1 Ni at 2.33, 1 Sb at 2.46, 1 Ni at 2.55, 1 Ni at 2.66 Å", "adatom's_Bader_charge_e": 0.12, "adatom's_Hirshfeld_moment_muB_along_the_top_layer's": -0.03, "change_in_the_work_function_eV": -0.04, "adatom's_rough_share_of_the_motion_along_the_path": 0.25, "atoms_around_the_adatom_A": "Sb 0.00 0.00 0.00; Ni -0.85 -1.90 -1.31; Ni 1.03 1.31 -1.86; Ni -1.50 1.21 -1.77; Ni 2.13 -0.85 -1.39; Ni -2.91 -0.82 -1.40; Ni 0.98 -0.67 -3.50; Ni -1.49 -0.69 -3.46; Ni -0.26 3.34 -2.25; Ni 3.50 1.22 -1.84"}, "site at the step's foot": {"energy_over_the_terrace_site_eV": -0.778, "nearest_neighbours_A": "1 Ni at 2.59, 4 Ni at 2.61", "distance_beyond_the_edge's_row_A": 2.29, "height_over_the_edge's_row_A": 0.22, "most_displaced_atom_of_the_slab": "Ni, by 0.07 Å", "adatom's_Bader_charge_e": 0.18, "adatom's_Hirshfeld_moment_muB_along_the_top_layer's": -0.01, "change_in_the_work_function_eV": -0.02, "atoms_around_the_adatom_A": "Sb 0.00 0.00 0.00; Ni 0.00 -1.86 -1.81; Ni 1.27 2.19 -0.64; Ni -1.27 2.19 -0.64; Ni 1.30 0.27 -2.25; Ni -1.30 0.27 -2.25; Ni 0.00 2.41 -2.74; Ni 2.53 -1.86 -1.86; Ni -2.53 -1.86 -1.86"}, "saddle along the step's foot": {"energy_over_the_terrace_site_eV": -0.416, "nearest_neighbours_A": "1 Ni at 2.49, 1 Ni at 2.61, 2 Ni at 2.63", "distance_beyond_the_edge's_row_A": 2.7, "height_over_the_edge's_row_A": 0.15, "most_displaced_atom_of_the_slab": "Ni, by 0.15 Å", "adatom's_Bader_charge_e": 0.2, "adatom's_Hirshfeld_moment_muB_along_the_top_layer's": -0.02, "change_in_the_work_function_eV": -0.04, "adatom's_rough_share_of_the_motion_along_the_path": 0.93, "atoms_around_the_adatom_A": "Sb 0.00 0.00 0.00; Ni 0.00 0.72 -2.38; Ni 0.00 2.53 -0.66; Ni 1.26 -1.43 -1.80; Ni -1.27 -1.43 -1.80; Ni 2.52 0.68 -2.23; Ni -2.52 0.68 -2.23; Ni 2.51 2.59 -0.66; Ni -2.51 2.59 -0.66; Ni 0.00 -3.58 -1.45; Ni 1.26 2.83 -2.74; Ni -1.26 2.83 -2.74; Ni 0.00 -1.13 -4.02"}}, "clean_surface": {"work_function_eV": {"RPBE": 4.68, "r²SCAN+rVV10": 4.78}, "largest_Hirshfeld_moment_of_an_atom_muB": {"RPBE": 0.77, "r²SCAN+rVV10": 0.92}}, "free_atom": {"moment_muB": {"RPBE": 3.0, "r²SCAN+rVV10": 3.0}}, "run_times": ["r²SCAN+rVV10 relaxation of a bulk metal in the DFT code (1 atoms): 9 s on 8 vCPUs (AMD EPYC).", "r²SCAN+rVV10 relaxation of a clean slab (80 atoms): 1,512 s on 16 vCPUs (Intel Xeon 6975P-C).", "RPBE relaxation of a bulk metal in the DFT code (1 atoms): 8 s on 8 vCPUs (AMD EPYC).", "RPBE relaxation of a clean slab, 2 runs (80 atoms): 69 to 337 s each on 16 vCPUs (AMD EPYC).", "search for sites and paths on the learned potential PET-OMat-S v1.0.0 (81 atoms): 140 s on 8 vCPUs (AMD EPYC).", "RPBE single points that steer the search in the DFT code, 6 runs (81 atoms): 13 to 22 s each on one H100.", "search for sites and paths on the learned potential PET-OMat-S v1.0.0, corrected to the DFT points so far, 3 runs (81 atoms): 115 to 225 s each on 8 vCPUs (AMD EPYC, Intel Xeon).", "RPBE points that settle a minimum, and its search for lower states, in the DFT code, 4 runs (81 atoms): 30 to 32 s each on one H100.", "RPBE points that settle a saddle, and its search for lower states, in the DFT code, 4 runs (81 atoms): 33 to 51 s each on one H100.", "RPBE single point of a clean slab, with the search for lower states, in the DFT code (80 atoms): 314 s on 16 vCPUs (AMD EPYC).", "RPBE states of a free atom in the DFT code (1 atoms): 14 s on 8 vCPUs (AMD EPYC).", "RPBE single points for the adatom's vibrations in the DFT code, 6 runs (81 atoms): 29 to 35 s each on one H100.", "r²SCAN+rVV10 single point of a clean slab, with the search for lower states, in the DFT code (80 atoms): 855 s on 16 vCPUs (Intel Xeon).", "r²SCAN+rVV10 states of a free atom in the DFT code (1 atoms): 122 s on 8 vCPUs (AMD EPYC).", "r²SCAN+rVV10 points that settle a minimum, and its search for lower states, in the DFT code, 3 runs (81 atoms): 45 to 53 s each on one H100.", "r²SCAN+rVV10 points that settle a saddle, and its search for lower states, in the DFT code, 4 runs (81 atoms): 57 to 65 s each on one H100."]}